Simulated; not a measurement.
{"formula": "BaLaB12", "space_group": "Fm-3m", "property": "electric field gradients and quadrupole couplings", "method": {"name": "r²SCAN", "program": "dft", "known_error": "In our tests on 74 crystals, 83 quadrupole couplings of various elements lay typically 10% from the measured ones, and within 25% four times in five, though small ones can be far off."}, "notes": ["The gradients are for atoms at rest. Vzz is the tensor's principal value of largest size. A coupling is the size of eQVzz/h, for the isotope's tabulated quadrupole moment Q (Stone, IAEA, INDC(NDS)-0833, 2021)."], "values": {"sites": {"Ba": {"Vzz_1e21_V_per_m2": 0.0}, "La": {"Vzz_1e21_V_per_m2": 0.0}, "B": {"Vzz_1e21_V_per_m2": -0.98, "asymmetry": 0.15, "Vzz_axis": "along ⟨100⟩ (towards a neighbouring B)", "isotope": "11B", "quadrupole_coupling_size_MHz": 0.963, "highest_NQR_line_MHz": 0.484}}}, "structure": {"cell": {"a": 8.408}, "sites": [["Ba", "4a", 0, 0, 0], ["La", "4b", 0.5, 0.5, 0.5], ["B", "48g", 0.1012, 0.25, 0.25]], "relaxed_in": "r²SCAN", "starting_structure": "a calculated one from the Alexandria database"}, "ground_state": {"method": "r²SCAN", "program": "dft", "energy_above_hull_meV_per_atom": 1, "magnetic_order": "none"}, "notes_on_the_results": {"notes": ["By Löwdin's projections, B's p orbital along the axis of Vzz holds 0.91 electrons, and the two across it 0.78 each on average. These counts move charge from anions to cations, so they compare only between sites with like neighbours, and to about 0.03 electron. In our tests an imbalance of under 0.2 electron followed the gradient poorly."]}, "run_times": {"this_property": ["r²SCAN single point with electric field gradients, 2 runs (14 atoms): 7 s (9×9×9 k-mesh) and 9 s (11×11×11 k-mesh) on 4 vCPUs (AMD EPYC).", "r²SCAN single point (14 atoms, 9×9×9 k-mesh): 7 s on 4 vCPUs (AMD EPYC).", "Together these used 92 vCPU-seconds."]}}